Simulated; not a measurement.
{"formula": "C12H18O4", "space_group": "Cc", "property": "effective masses", "method": {"name": "r²SCAN+rVV10 without spin–orbit coupling or phonons, as the bare bands' conductivity masses, averaged over each edge's carriers at 300 K", "program": "The DFT code and BoltzTraP2 26.3.1"}, "notes": ["A carrier's mass is the harmonic mean over directions.", "The distance to the next band is the least at one k-point, among the states within 0.1 eV of the edge.", "A density-of-states mass gives the effective density of states at 300 K, and can lie under the conductivity mass where a band isn't parabolic.", "Values are capped at 50 mₑ. A heavier mass is only rough, and the interpolation's noise can make it far too light.", "Coordinates of k are in the reciprocal axes of the conventional cell.", "The remaining notes are on the crystal's structure and ground state.", "In a crystal of molecules, the gap in r²SCAN+rVV10 was typically 35 to 45% narrower than by G₀W₀ in our tests."], "structure": {"cell": {"a": 7.799, "b": 20.604, "c": 7.653, "beta": 115.8}, "sites": [["C", "4a", 0, 0.0372, 0], ["C", "4a", 0.0296, 0.3682, 0.8604], ["C", "4a", 0.0596, 0.1076, 0.0193], ["C", "4a", 0.1936, 0.3641, 0.8033], ["C", "4a", 0.193, 0.1834, 0.2536], ["C", "4a", 0.2466, 0.2021, 0.4621], ["C", "4a", 0.2931, 0.1514, 0.6176], ["C", "4a", 0.3493, 0.1605, 0.1968], ["C", "4a", 0.3544, 0.0898, 0.6384], ["C", "4a", 0.4127, 0.0476, 0.5218], ["C", "4a", 0.4356, 0.3523, 0.342], ["C", "4a", 0.4948, 0.0643, 0.4069], ["H", "4a", 0.0057, 0.0154, 0.8729], ["H", "4a", 0.0367, 0.4742, 0.8367], ["H", "4a", 0.0683, 0.3373, 0.9889], ["H", "4a", 0.0948, 0.0107, 0.1292], ["H", "4a", 0.1305, 0.2278, 0.1704], ["H", "4a", 0.1348, 0.263, 0.5818], ["H", "4a", 0.1537, 0.3873, 0.6615], ["H", "4a", 0.2701, 0.1702, 0.7385], ["H", "4a", 0.3201, 0.3892, 0.9083], ["H", "4a", 0.2891, 0.351, 0.3252], ["H", "4a", 0.3737, 0.2892, 0.8561], ["H", "4a", 0.3689, 0.2353, 0.5057], ["H", "4a", 0.3896, 0.2013, 0.1306], ["H", "4a", 0.3626, 0.0668, 0.77], ["H", "4a", 0.3541, 0.466, 0.4839], ["H", "4a", 0.3953, -0.004, 0.5402], ["H", "4a", 0.4376, 0.3741, 0.2131], ["H", "4a", 0.4904, 0.3029, 0.354], ["O", "4a", 0.0566, 0.1327, 0.1907], ["O", "4a", 0.0893, 0.2399, 0.4553], ["O", "4a", 0.2344, 0.2972, 0.7934], ["O", "4a", 0.2553, 0.1123, 0.0512]], "relaxed_in": "r²SCAN+rVV10", "starting_structure": "a measured one from the Crystallography Open Database"}, "values": {"electron_mass_mₑ": 19, "electron_masses_by_direction_mₑ": {"along b": 14, "at 5° from the normal to the bc plane": 18, "at 5° from c": 30}, "electron_density_of_states_mass_mₑ": 9.2, "effective_density_of_conduction_states_at_300_K_per_cm3": 7e+20, "conduction_bottom_at": "zone-boundary point k = (0, 1, 0)", "distance_to_the_next_conduction_band_eV": 0.0, "hole_mass_mₑ": "over 50", "hole_masses_by_direction_mₑ": {"at 17° from the normal to the ab plane": 50, "at 17° from a": "over 50", "along b": "over 50"}, "hole_density_of_states_mass_mₑ": 25, "effective_density_of_valence_states_at_300_K_per_cm3": 3.1e+21, "valence_top_at": "zone-boundary point k = (0, 1, 0)", "distance_to_the_next_valence_band_eV": 0.0}, "ground_state": {"method": "r²SCAN+rVV10", "program": "dft", "energy_above_hull_meV_per_atom": 204, "magnetic_order": "none"}, "notes_on_the_results": {"notes": ["Holes, whose edge lies at the zone-boundary point k = (0, 1, 0): 49.5 mₑ at 17° from the normal to the ab plane, 170 at 17° from a and 330 along b, with a harmonic mean of 100. Their density-of-states mass, with all bands and valleys, is 24.7 mₑ. At the edge's own wavevector, the next band lies 0.02 eV lower. Among the states within 0.1 eV of the edge, that vertical distance falls to zero.", "The remaining notes are on the crystal's structure and ground state.", "Its volume ends 7% smaller than in the measured structure from which it began. The calculation leaves out thermal and zero-point expansion."], "on_the_method": {"known_error": "We have no test on crystals of molecules or on bands as narrow as its electrons' and holes', whose masses depend strongly on the functional, and whose real carriers often hop as small polarons."}}, "run_times": {"this_property": ["r²SCAN+rVV10 single point with band energies, 5 runs (68 atoms, 3×3×3 k-mesh): from 8 s (bands at 5 k-points) to 72 s (bands at 320 k-points) on 16 vCPUs, summing to 3.5 min.", "BoltzTraP2, band interpolation and Boltzmann transport (68 atoms, 4 bands, 116 irreducible k-points): 3 s on 4 vCPUs (Intel Xeon).", "Together these used 57 vCPU-minutes."]}}